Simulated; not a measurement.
{"formula": "MnP4", "space_group": "Cc", "property": "refractive index and optical absorption", "method": {"name": "r²SCAN by independent particles, moved to HSE06's gap, without excitons, local fields, phonons or spin–orbit coupling", "program": "dft", "known_error": "In our test on pyrite, in which so large a shift was set by d levels, this method put the edge of absorption over 1 eV too high."}, "notes": ["The onsets share the error of HSE06's gap. In our tests on eight compounds of Cr, Fe, Co or Ni without moments, HSE06's gap was always wider than the measured one, by 0.5 to 2.3 eV, about as much as it lay above plain r²SCAN's."], "caution": "Some of these results are doubtful; see the notes after them.", "structure": {"cell": {"a": 5.096, "b": 10.503, "c": 10.86, "beta": 93.82}, "sites": [["Mn", "4a", 0, 0.1001, 0], ["Mn", "4a", 0.2185, 0.2279, 0.2218], ["P", "4a", 0.0187, 0.1156, 0.7875], ["P", "4a", 0.0303, 0.4182, 0.7624], ["P", "4a", 0.1873, 0.4498, 0.9573], ["P", "4a", 0.1952, 0.2467, 0.4405], ["P", "4a", 0.2886, 0.0555, 0.5216], ["P", "4a", 0.3034, 0.2534, 0.0211], ["P", "4a", 0.4135, 0.1199, 0.7113], ["P", "4a", 0.425, 0.4276, 0.6967]], "relaxed_in": "r²SCAN", "starting_structure": "a calculated one from the Materials Project"}, "values": {"refractive_index_at_long_wavelengths": 3.68, "electronic_permittivity": 13.6, "refractive_index_at_589_nm": 4.31, "refractive_index_at_589_nm_by_polarisation": {"at 31° from a": 4.16, "along b": 4.26, "at 35° from c": 4.53}, "birefringence_at_long_wavelengths": 0.112, "birefringence_at_589_nm": 0.373, "abbe_number": null, "onset_of_direct_absorption_at_1_per_μm_eV": 1.95, "onset_above_band_gap_eV": 0.23, "onset_of_direct_absorption_at_10_per_μm_eV": 2.3, "direct_absorption_at_589_nm_per_μm": 8.3, "efficiency_of_an_ideal_solar_cell_0.5_μm_thick_by_direct_absorption_percent": 22.2}, "ground_state": {"method": "r²SCAN", "program": "dft", "energy_above_hull_meV_per_atom": 0, "magnetic_order": "none"}, "notes_on_the_results": {"notes": ["The shift to HSE06's gap, of 0.99 eV, is probably set by d or f levels. It would then be false for the other transitions, and this spectrum far from the real one.", "Every transition is moved up by 0.99 eV, which makes the least direct gap 1.75 eV, as in HSE06. The band gap in HSE06 is 1.72 eV, and without phonons nothing is absorbed between the two.", "The transition across r²SCAN's least direct gap, at Γ, is weak: its Kane energy 2|p|²/m is 0.03 eV, as a mean over polarisations. The first transition at that point whose mean Kane energy is 1 eV or more lies 1.94 eV higher.", "The polarisations' onsets lie close together: their spread, from where one reaches 1 per μm to where all do, is 0.05 eV.", "Up to 9 eV, the mean ε₂, smoothed, has a peak of 24 at 5.6 eV.", "Light of 589 nm lies above the direct gap, so the index there is the real part of a complex one, which we haven't tested and which can change fast with the wavelength. The mean index rises by 0.2192 from 656 to 486 nm, for an Abbe number of 15.1, which doesn't count, since the crystal absorbs at or near those wavelengths.", "Sunlight (AM1.5G) offers 21.9 mA/cm² above the band gap of 1.72 eV, of which a film 500 nm thick on a mirror, with no reflection at its front, absorbs 17.1. With only the radiative loss of a perfect absorber with that gap, a film's efficiency would be 22.2%. That is as uncertain as the absorption near the edge.", "The shift exceeds the gap that it corrects, so the strength of the absorption near the edge is uncertain.", "The remaining notes are on the crystal's structure and ground state.", "At its size, the gap in r²SCAN is typically 20 to 40% too narrow, by our tests, and can be under half the real one."]}, "run_times": {"this_property": ["HSE06 single point with band energies (20 atoms, 75 k-points, bands at 4 k-points): 4.7 min on 16 vCPUs (AMD EPYC).", "r²SCAN single point with independent-particle optics, 2 runs (20 atoms, 147 k-points): 16 s (1 k-point for the optics, 47 empty bands) and 4.9 min (82 empty bands) on 16 vCPUs (AMD EPYC).", "Together these used 2.6 vCPU-hours."]}}